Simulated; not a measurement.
{"formula": "NaLa2CuS4", "space_group": "Cmcm", "property": "spin–orbit splittings at the band edges", "method": {"name": "r²SCAN with spin–orbit coupling", "program": "dft", "known_error": "In our tests on 11 semiconductors with no atom heavier than tellurium, r²SCAN's split-off energies were typically 5% under the measured ones (in Carrier and Wei, arXiv:cond-mat/0403409), while its gaps are usually too narrow, and its spin splittings have had only one test against measurement (Sakano et al., arXiv:1205.3005)."}, "notes": ["The bands, and so the gap, were made self-consistent with spin–orbit coupling, with no atom moved.", "The crystal has an inversion, which with time reversal keeps every level twofold, so no band's spins are split.", "Coordinates of k are in the reciprocal axes of the conventional cell.", "The remaining notes are on the crystal's structure and ground state.", "r²SCAN+rVV10 puts Cu's and Ag's filled d levels too high, so such a compound's gap is typically 0.6 to 1.1 eV too narrow, and can close."], "values": {"r²SCAN_gap_without_the_coupling_eV": 1.3, "r²SCAN_gap_with_the_coupling_eV": 1.28, "valence_top_at": "Γ", "conduction_bottom_at": "zone-boundary point k = (0, 1, 0)", "valence_spin_splitting_meV": 0, "valence_spin_splitting_coefficient_α_eV_Å": 0, "conduction_spin_splitting_meV": 0, "conduction_spin_splitting_coefficient_α_eV_Å": 0}, "structure": {"cell": {"a": 4.091, "b": 13.617, "c": 14.081}, "sites": [["Na", "4c", 0, 0.1082, 0.25], ["La", "8f", 0, 0.365, 0.0643], ["Cu", "4c", 0, 0.84, 0.25], ["S", "4a", 0, 0, 0], ["S", "4c", 0, 0.4388, 0.25], ["S", "8f", 0, 0.2682, 0.6217]], "relaxed_in": "r²SCAN+rVV10", "starting_structure": "a calculated one, made by putting other elements into a structure from the Materials Project or the Crystallography Open Database and relaxing it with the learned potential PET-OMat"}, "ground_state": {"method": "r²SCAN+rVV10", "program": "dft", "energy_above_hull_meV_per_atom": 66, "magnetic_order": "none"}, "notes_on_the_results": {"notes": ["Without the coupling, neither edge is a threefold level that lies clear of the other bands, so no split-off energy is given."]}, "run_times": {"this_property": ["r²SCAN single point, 2 runs (16 atoms): 18 s (24 k-points) and 27 s (96 k-points) on 4 vCPUs (Intel Xeon).", "r²SCAN single point with band energies (16 atoms, 24 k-points, bands at 60 k-points): 14 s on 16 vCPUs (Intel Xeon).", "r²SCAN single point with band energies (16 atoms, 24 k-points, bands at 10 k-points): 23 s on 4 vCPUs (Intel Xeon).", "r²SCAN+SOC single point with band energies (16 atoms, 24 k-points, with a search for the band edges over many further k-points): 26 s on 16 vCPUs (Intel Xeon).", "Together these used 15 vCPU-minutes."]}}